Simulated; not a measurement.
{"formula": "NiGa2Al6", "space_group": "Immm", "property": "electric field gradients and quadrupole couplings", "method": {"name": "r²SCAN", "program": "our DFT code", "known_error": "In our tests on 74 crystals, 83 quadrupole couplings of various elements lay typically 10% from the measured ones, and within 25% four times in five, though small ones can be far off."}, "notes": ["The gradients are for atoms at rest. Vzz is the tensor's principal value of largest size. A coupling is the size of eQVzz/h, for the isotope's tabulated quadrupole moment Q (Stone, IAEA, INDC(NDS)-0833, 2021). A site's number counts its element's sites in the structure's order.", "The gradient at Ni is less sure than the known error says. In our repeats of gradients over 0.3 × 10²¹ V/m² that passed our other checks, our DFT code's and VASP's sizes differed by over a quarter at 17 of 48 sites of Ni and 12 of 44 of Ir, against 4% of all others."], "caution": "Some of these results are doubtful; see the notes after them.", "values": {"sites": {"Ni": {"Vzz_1e21_V_per_m2": 1.15, "asymmetry": 0.18, "isotope": "61Ni", "quadrupole_coupling_size_MHz": 4.52, "highest_NQR_line_MHz": 2.27}, "Ga": {"Vzz_1e21_V_per_m2": -0.21, "asymmetry": 0.97, "isotope": "69Ga", "quadrupole_coupling_size_MHz": 0.86, "highest_NQR_line_MHz": 0.492}, "Al1": {"Vzz_1e21_V_per_m2": -2.41, "asymmetry": 0.59, "Vzz_axis": "along a", "isotope": "27Al", "quadrupole_coupling_size_MHz": 8.56, "highest_NQR_line_MHz": 2.42}, "Al2": {"Vzz_1e21_V_per_m2": -2.12, "asymmetry": 0.11, "Vzz_axis": "towards a neighbouring Ni", "isotope": "27Al", "quadrupole_coupling_size_MHz": 7.53, "highest_NQR_line_MHz": 2.25}}}, "structure": {"cell": {"a": 4.138, "b": 5.984, "c": 12.448}, "sites": [["Ni", "2a", 0, 0, 0], ["Ga", "4i", 0, 0, 0.3332], ["Al", "4h", 0, 0.2757, 0.5], ["Al", "8l", 0, 0.2361, 0.1551]], "relaxed_in": "r²SCAN", "starting_structure": "a calculated one from the Alexandria database"}, "ground_state": {"method": "r²SCAN", "program": "our DFT code", "energy_above_hull_meV_per_atom": 14, "magnetic_order": "none"}, "notes_on_the_results": {"notes": ["By Löwdin's projections, Al1's p orbital along the axis of Vzz holds 0.80 electrons, and the two across it 0.63 each on average; Al2's p orbital along the axis of Vzz holds 0.74 electrons, and the two across it 0.59 each on average. These counts move charge from anions to cations, so they compare only between sites with like neighbours, and to about 0.03 electron. In our tests an imbalance of under 0.2 electron followed the gradient poorly.", "At Ni and Ga, a coarser mesh of k-points may change the gradient by up to a quarter, or by 0.04 × 10²¹ V/m² where it is small.", "Where the asymmetry is near 1, Vzz's sign and axis say little.", "The remaining notes are on the crystal's structure and ground state.", "The crystal's relaxation began in space group C2/m with 9 atoms in the primitive cell, and ended within 0.03 Å of the higher symmetry of space group Immm."]}, "run_times": {"this_property": ["Our DFT code, r²SCAN single point with electric field gradients, 2 runs (9 atoms): 10 s (1,125 k-points) and 15 s (2,560 k-points) on 16 vCPUs (Intel Xeon).", "Our DFT code, r²SCAN single point (9 atoms, 560 k-points): 28 s on 4 vCPUs (Intel Xeon).", "Together these used 8.5 vCPU-minutes."]}}